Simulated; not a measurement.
{"formula": "Sr3GeS4", "space_group": "Pmmm", "property": "electric field gradients and quadrupole couplings", "method": {"name": "r²SCAN+rVV10", "program": "dft", "known_error": "In our tests on 74 crystals, 83 quadrupole couplings of various elements lay typically 10% from the measured ones, and within 25% four times in five, though small ones can be far off."}, "notes": ["The gradients are for atoms at rest. Vzz is the tensor's principal value of largest size. A coupling is the size of eQVzz/h, for the isotope's tabulated quadrupole moment Q (Stone, IAEA, INDC(NDS)-0833, 2021). A site's number counts its element's sites in the structure's order.", "The remaining notes are on the crystal's structure and ground state.", "The gap in r²SCAN+rVV10 is typically 20 to 30% too narrow, by our tests."], "caution": "The crystal's structure or ground state is in some doubt; see the notes after the results.", "structure": {"cell": {"a": 4.161, "b": 5.894, "c": 8.33}, "sites": [["Sr", "1a", 0, 0, 0], ["Sr", "2t", 0.5, 0.5, 0.2558], ["Ge", "1c", 0, 0, 0.5], ["S", "1e", 0, 0.5, 0], ["S", "1g", 0, 0.5, 0.5], ["S", "2s", 0.5, 0, 0.2657]], "relaxed_in": "r²SCAN+rVV10", "starting_structure": "a guess, made by putting other elements into another crystal's structure, and relaxing or resizing it with learned potentials"}, "values": {"sites": {"Sr1": {"Vzz_1e21_V_per_m2": -3.33, "asymmetry": 0.49, "isotope": "87Sr", "quadrupole_coupling_size_MHz": 24.6, "highest_NQR_line_MHz": 4.01}, "Sr2": {"Vzz_1e21_V_per_m2": 0.36, "asymmetry": 0.1, "isotope": "87Sr", "quadrupole_coupling_size_MHz": 2.63, "highest_NQR_line_MHz": 0.438}, "Ge": {"Vzz_1e21_V_per_m2": 0.98, "asymmetry": 0.33, "isotope": "73Ge", "quadrupole_coupling_size_MHz": 4.66, "highest_NQR_line_MHz": 0.77}, "S1": {"Vzz_1e21_V_per_m2": -0.24, "asymmetry": 0.47, "Vzz_axis": "along c", "isotope": "33S", "quadrupole_coupling_size_MHz": 0.41, "highest_NQR_line_MHz": 0.213}, "S2": {"Vzz_1e21_V_per_m2": 10.7, "asymmetry": 0.03, "Vzz_axis": "along b (towards a neighbouring Ge)", "isotope": "33S", "quadrupole_coupling_size_MHz": 17.9, "highest_NQR_line_MHz": 8.95}, "S3": {"Vzz_1e21_V_per_m2": -5.38, "asymmetry": 0.1, "Vzz_axis": "along b (towards a neighbouring Sr)", "isotope": "33S", "quadrupole_coupling_size_MHz": 9.03, "highest_NQR_line_MHz": 4.52}}}, "ground_state": {"method": "r²SCAN+rVV10", "program": "dft", "energy_above_hull_meV_per_atom": 120, "magnetic_order": "none"}, "notes_on_the_results": {"notes": ["By Löwdin's projections, S1's p orbital along the axis of Vzz holds 1.62 electrons, and the two across it 1.61 each on average; S2's p orbital along the axis of Vzz holds 1.41 electrons, and the two across it 1.66 each on average; S3's p orbital along the axis of Vzz holds 1.67 electrons, and the two across it 1.54 each on average. These counts move charge from anions to cations, so they compare only between sites with like neighbours, and to about 0.03 electron. In our tests such counts followed large changes of a gradient, but not always those of about 10%.", "The remaining notes are on the crystal's structure and ground state.", "Another structure of this formula, one from Alexandria in space group Pmn2_1, lies 63 meV per atom below the crystal."]}, "run_times": {"this_property": ["r²SCAN+rVV10 single point with electric field gradients (8 atoms, 200 k-points): 13 s on 4 vCPUs (AMD EPYC).", "r²SCAN+rVV10 single point (8 atoms, 200 k-points): 15 s on 4 vCPUs (AMD EPYC).", "Together these used 1.9 vCPU-minutes."]}}